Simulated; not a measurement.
{"formula": "YScNi2", "space_group": "P4/mmm", "property": "relaxed structure and formation energy", "method": {"name": "r²SCAN", "program": "dft", "known_error": "On alloys and other crystals with few anions or none in our tests, it missed measured formation enthalpies by 0.05 eV per atom and volumes by 1.5% on average. Its competing phases and elements may have used any of our builds. Put on one zero, their energies agreed within 0.13 meV per atom in nine of ten, but about one magnetic run in fifty ended in another state."}, "notes": ["A learned potential took the relaxation's first steps, and DFT finished it. No distortion of lower symmetry was looked for, except any that an order of spins or orbitals brings, so the crystal may be unstable against one.", "The hull is built from a list of measured and predicted phases of these elements, in the same method. Most of those were relaxed by a learned potential and then loosely by DFT, which in a few left the potential's cell as it was.", "In our tests the cohesive energies of 22 transition metals missed by 0.4 eV per atom on average, and a compound carries its elements' errors in proportion.", "The states at the Fermi level are averaged over about 0.1 eV.", "The formation energy is relative to hcp Y (ferromagnetic in r²SCAN, unlike the real metal; the moments lower that metal by about 40 meV per Y atom), hcp Sc (ferromagnetic in r²SCAN, unlike the real metal; the moments lower that metal by about 40 meV per Sc atom) and ferromagnetic fcc Ni."], "values": {"formation_energy_eV_per_atom": -0.374, "energy_above_hull_meV_per_atom": 45, "cohesive_energy_eV_per_atom": 4.74, "band_gap_eV": 0.0, "states_at_fermi_level_per_eV_per_atom": 0.66, "unenhanced_sommerfeld_coefficient_mJ_per_K2_per_mol_of_atoms": 1.55, "density_g_per_cm3": 6.03, "volume_Å3_per_atom": 17.3, "magnetic_order": "none", "dimensions_of_bonding": 3, "is_polar": false, "nearest_neighbours_Å": {"Sc–Ni": 2.72, "Y–Ni": 2.93}, "neighbours": {"Y": "8 Ni at 2.93 Å, 4 Y at 3.26 Å and 2 Sc at 3.26 Å", "Sc": "8 Ni at 2.72 Å, 4 Sc at 3.26 Å and 2 Y at 3.26 Å", "Ni": "4 Sc at 2.72 Å, 5 Ni (1 at 2.89 and 4 at 3.26 Å) and 4 Y at 2.93 Å"}, "lowest_mixture_of_other_formulas": [{"formula": "ScNi", "space_group": "Pm-3m", "share_of_atoms": 0.5, "formation_energy_eV_per_atom": -0.466, "structure_is_from": "the Materials Project"}, {"formula": "YNi", "space_group": "Pnma", "share_of_atoms": 0.5, "formation_energy_eV_per_atom": -0.374, "structure_is_from": "the Materials Project"}], "energy_above_that_mixture_meV_per_atom": 45}, "structure": {"cell": {"a": 3.257, "c": 6.523}, "sites": [["Y", "1a", 0, 0, 0], ["Sc", "1b", 0, 0, 0.5], ["Ni", "2h", 0.5, 0.5, 0.2785]], "relaxed_in": "r²SCAN", "before_relaxation": {"source": "a calculated one from the Alexandria database", "space_group": "P4/mmm", "cell": {"a": 3.269, "c": 6.601}, "sites": [["Y", "1a", 0, 0, 0], ["Sc", "1b", 0, 0, 0.5], ["Ni", "2h", 0.5, 0.5, 0.2773]]}}, "notes_on_the_results": {"notes": ["Another structure of this formula, one from Alexandria in space group Amm2, lies 7 meV per atom below the crystal. That structure has a formation energy of −0.382 eV per atom and 18.2 Å³ per atom, and is listed with 4 atoms in its primitive cell. On its own mesh of k-points, that structure's gap is zero in r²SCAN.", "No lower state came from starting with parallel or opposed spins. The first, coarse run had moments, which died in the relaxation."]}, "run_times": {"relaxation_and_ground_state": ["The learned potential PET-OMat, first guess at the structure, which DFT may not use (4 atoms): 10 s on 4 vCPUs (AMD EPYC).", "r²SCAN single point, 11 runs: from 9 s (4 atoms, 486 k-points, light settings) to 33 s (8 atoms, 256 k-points, spin-polarised, light settings) on 4 vCPUs (Intel Xeon), summing to 3.1 min.", "r²SCAN relaxation, 2 runs (4 atoms, 512 k-points, spin-polarised, 5 steps): 25 to 30 s each on 4 vCPUs (Intel Xeon).", "r²SCAN relaxation (4 atoms, 2,800 k-points, 5 steps): 12 s on 16 vCPUs (AMD EPYC).", "r²SCAN single point with band energies (4 atoms, 576 k-points, bands at 269 k-points): 17 s on 4 vCPUs (Intel Xeon).", "Together these used 21 vCPU-minutes."]}}